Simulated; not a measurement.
{"formula": "RbPu(AsO4)2", "space_group": "C2/m", "property": "magnetic ordering temperature, exchange couplings and magnons", "method": {"name": "r²SCAN+U (U = 1 eV on Pu) fit to collinear orders' energies, with a classical Monte Carlo", "program": "The DFT code and UppASD 6.0.2", "known_error": "Our tests had too few crystals with such spins to give its error."}, "notes": ["These values belong to the calculated collinear order, which may well not be the real one, and another order would have others.", "The couplings are from the energies of collinear orders, with the relaxed crystal held. 10 runs were made, in cells of up to 24 atoms. The k-meshes have 24 to 30 points.", "The Curie–Weiss temperature is much rougher than an ordering temperature, and can have the wrong sign where couplings compete.", "With the same couplings, quantum spins S would have mean-field and Curie–Weiss temperatures (S + 1)/S times as large as these classical ones.", "With a U the couplings and magnons may still be too strong. Classical spins order too low, which can hide that in the temperature.", "The remaining notes are on the crystal's structure and ground state.", "An order of f orbitals can distort a crystal far more here than it really does.", "r²SCAN+U can choose the wrong magnetic order, or give one to a crystal that really has none."], "caution": "Some of these results are doubtful; see the notes after them.", "values": {"curie_temperature_K": null}, "structure": {"cell": {"a": 9.021, "b": 5.671, "c": 8.876, "beta": 106.43}, "sites": [["Rb", "2a", 0, 0, 0], ["Pu", "2d", 0, 0.5, 0.5], ["As", "4i", 0.2068, 0, 0.7056], ["O", "4i", 0.283, 0, 0.5495], ["O", "4i", 0.3275, 0, 0.8811], ["O", "8j", 0.0832, 0.2365, 0.6761]], "relaxed_in": "r²SCAN+U (U = 1 eV on Pu)", "starting_structure": "a calculated one from the Alexandria database"}, "ground_state": {"method": "r²SCAN+U", "program": "dft", "energy_above_hull_meV_per_atom": 62, "magnetic_order": "ferromagnetic", "kind_of_order_is_decided_in_this_method": false}, "notes_on_the_results": {"notes": ["Because of the f moments of Pu, none of the figures below is given as a value.", "They are fitted to E = −Σ J e·e over pairs of unit vectors, so a positive J favours parallel spins. There are 4 couplings, out to 9.2 Å, which take in those of longer bonds. Of the couplings, 1 is too small to tell from none, and taken as none. The fit has no separate term for one bond within that reach, at 9.02 Å, so its coupling is either missing or taken in by others. The fit misses the energies by 0.00 meV per spin, where those energies span 1.6 meV per spin. The spins are Pu 3.0 μB, by the orders' net moments. Spin–orbit coupling is left out, and the functional describes the f moments of Pu badly, so what follows may be far from the truth.", "The chief couplings in meV, each with the first atom's number of such neighbours: Pu–Pu +0.39 (4 at 5.33 Å), +0.41 (2 at 5.67 Å), 0.00 (2 at 8.88 Å).", "All of one atom's couplings add up to: Pu +2.38 meV.", "Cooled in UppASD, the model ends in another collinear order, 0.01 meV per spin below this order. That gain is 0.5% of the cooled state's energy. In that state the Pu–Pu pairs at 8.88 Å that are parallel in this order have a mean cosine of −1.00.", "In a classical Monte Carlo (UppASD) the cooled state orders at 4.7 K, against 9.2 K in mean field. That state isn't the collinear order that was calculated. In one direction its order has next to no stiffness, since its layers or chains are hardly coupled or since couplings cancel, and a lone layer or chain of such spins never quite orders. So the Monte Carlo's figure is only an estimate: the temperature at which the order spreads across the finite sample that was simulated, or across one of its layers. Whether and where the real crystal orders would depend on its anisotropy and on quantum fluctuations, which are left out. The Curie–Weiss temperature is +9.2 K for these classical spins.", "The remaining notes are on the crystal's structure and ground state.", "The crystal's relaxation moved far from the starting structure.", "The crystal's relaxation began in space group R-3m with 12 atoms in the primitive cell, and didn't keep that symmetry.", "The ground state's moments on plutonium are the spins alone, without the orbital moments that spin–orbit coupling brings. The real moments on plutonium, and their order, may be quite different, or they may vanish.", "The magnetic order is undecided, since the lowest states are too close to rank with confidence."]}, "run_times": {"this_property": ["r²SCAN+U single point, 10 runs (24 atoms, spin-polarised): from 23 s to 1.8 min (both of those: 24 k-points) on 16 vCPUs (Intel Xeon), summing to 7.3 min.", "UppASD, classical Heisenberg Monte Carlo temperature scan with the model's ground state (1 spin and 4 couplings per cell, supercells of some thousands of spins): 40 s on 16 vCPUs (AMD EPYC).", "Together these used 2.1 vCPU-hours."]}}